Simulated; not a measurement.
{"formula": "CuAuZn3", "space_group": "P2_1/m", "property": "Mössbauer parameters", "of": {"nucleus": "197Au"}, "method": {"name": "r²SCAN", "program": "dft", "known_error": "Those of linear gold(I) were 11 to 38% too small, and those of square-planar gold(III) up to 1.9 mm/s off, most of all where the measured one is near zero."}, "notes": ["Spin–orbit coupling is left out, which can move the gradients at and beside Au. In our tests it moved some heavy elements' by next to nothing, and Bi's in Bi₂Se₃ by over half.", "The line was fitted to shifts from −1.47 to +2.45 mm/s, so one outside that range may be further off."], "structure": {"cell": {"a": 4.172, "b": 5.337, "c": 6.789, "beta": 106.65}, "sites": [["Cu", "2e", 0.2042, 0.25, 0.4052], ["Au", "2e", 0.1161, 0.25, 0.0101], ["Zn", "2e", 0.798, 0.25, 0.6135], ["Zn", "4f", 0.3622, 0.5054, 0.7513]], "relaxed_in": "r²SCAN", "starting_structure": "a calculated one from the Alexandria database"}, "values": {"sites": {"Au": {"isomer_shift_mm_per_s": null, "quadrupole_splitting_mm_per_s": 1.53, "Vzz_1e21_V_per_m2": 13.8, "asymmetry": 0.55, "Vzz_axis": "along a"}}}, "ground_state": {"method": "r²SCAN", "program": "dft", "energy_above_hull_meV_per_atom": 58, "magnetic_order": "none"}, "notes_on_the_results": {"notes": ["The parameters are for atoms at rest. Velocities are for the γ ray of 77.3 keV. The splitting has the sign of eQVzz, for the ground level's tabulated quadrupole moment Q of +547 mb (Stone, IAEA, INDC(NDS)-0833, 2021).", "At Au the isomer shift comes out as +2.55 mm/s.", "By Löwdin's projections in the DFT code, Au's d orbitals hold 9.77 electrons, and dxy + dx²−y² − (dxz + dyz)/2 − dz² is −0.02, with z along the axis of Vzz. These counts move charge from anions to cations, so they compare only between sites with like neighbours, and to about 0.03 electron. A positive imbalance makes Vzz more positive, but uneven p orbitals, which aren't counted, often outweigh it.", "The isomer shift is against a source in Pt, from the density at the nucleus by a straight line that is fitted to the measured shifts of 12 sites. It misses those by nearly a fifth of their range, so the shift isn't given as a value."]}, "run_times": {"this_property": ["r²SCAN single point with electric field gradients (10 atoms, 2,772 k-points): 56 s on 16 vCPUs (Intel Xeon).", "r²SCAN single point with electric field gradients on a coarser k-mesh as a check (10 atoms, 1,232 k-points): 54 s on 4 vCPUs (Intel Xeon).", "r²SCAN single point (10 atoms, 600 k-points): 30 s on 16 vCPUs (Intel Xeon).", "Together these used 27 vCPU-minutes."]}}